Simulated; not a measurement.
{"formula": "CaPtSi3", "space_group": "I4mm", "property": "surface energy and work function", "of": {"face": "(1 0 1)", "terminations": ["half a plane of Ca, with Si at 0.93 Å beneath it as cut", "half a plane of Ca, with Si at 1.01 Å beneath it as cut"]}, "method": {"name": "r²SCAN on a slab", "program": "dft", "known_error": "In our r²SCAN tests, work functions were 0.2 eV too low on average and up to 0.7 (37 faces of 16 crystals), and five elements' mean surface energies within 21% of measurement; compounds' are untested."}, "notes": ["The surface stress is rough: in our test on one face of a metal, it went from 0.8 to 1.9 N/m with the mesh and the thickness.", "The cut leaves half of one plane on each side, and a face that ends in a whole plane can have very different values.", "The cut breaks 26.5 Ca–Si (3.14 to 3.31 Å), 8.8 Ca–Pt (3.30 Å), 4.4 Pt–Si (2.41 Å) and 4.4 Si–Si (2.53 Å) bonds per nm², for the two new faces together.", "The slab's two sides differ, so its energy and stress are their means, and any pair of numbers is in the order of the terminations.", "The slab is bare and stoichiometric. A learned potential (PET-OMat) chose its cut and starting positions, from which r²SCAN relaxed it, with its middle held. A reconstruction may have been missed, and no other thickness was tried.", "The values leave out spin–orbit coupling."], "values": {"mean_surface_energy_J_per_m2": 1.08, "work_function_eV": [3.18, 3.03], "mean_tensile_surface_stress_averaged_over_directions_N_per_m": 1.1, "outer_atoms_move_out_from_slab_middle_A": [{"Ca": -0.3}, {"Ca": -0.33}]}, "structure": {"cell": {"a": 4.224, "c": 9.851}, "sites": [["Ca", "2a", 0, 0, 0], ["Pt", "2a", 0, 0, 0.358], ["Si", "2a", 0, 0, 0.5994], ["Si", "4b", 0, 0.5, 0.2407]], "relaxed_in": "r²SCAN", "starting_structure": "a calculated one from the Materials Project", "slab": {"atoms": 40, "thickness_A": 15.5, "surface_cell": {"a": 5.76, "b": 8.3, "gamma": 108.7}}}, "ground_state": {"method": "r²SCAN", "program": "dft", "energy_above_hull_meV_per_atom": 12, "magnetic_order": "none"}, "notes_on_the_results": {"notes": ["Another cut of this face gives 1.1 J/m², as the mean of its two sides."]}, "run_times": {"this_property": ["The learned potential PET-OMat, first guess at the structure, which DFT may not use (5 atoms): 11 s on 4 vCPUs (AMD EPYC).", "The learned potential PET-OMat, screening and relaxations of candidate slabs, 3 runs (at most 112 atoms): from 37 s (1 face) to 3.0 min (12 faces) on 16 vCPUs, summing to 4.3 min.", "r²SCAN relaxation in a fixed cell (30 atoms, 36 k-points, cell with vacuum, 5 steps): 3.4 min on 4 vCPUs (Intel Xeon Platinum 8259CL).", "r²SCAN relaxation in a fixed cell, 4 runs (cell with vacuum): from 9 s (15 atoms, 81 k-points, 5 steps) to 87 s (40 atoms, 35 k-points, 5 steps) on 16 vCPUs (AMD EPYC), summing to 2.6 min.", "r²SCAN single point, 6 runs: from 34 s (5 atoms, 2,873 k-points) to 3.1 min (10 atoms, 1,190 k-points) on 4 vCPUs, summing to 9.7 min.", "r²SCAN single point, 4 runs: from 21 s (20 atoms, 169 k-points, cell with vacuum) to 1.7 min (40 atoms, 70 k-points, cell with vacuum) on 16 vCPUs (AMD EPYC), summing to 3.1 min.", "Together these used 3.6 vCPU-hours.", "These runs were for 5 cuts of its faces together."]}}